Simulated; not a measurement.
{"property": "capture of carriers at a defect's level", "host": "wurtzite GaN", "formula": "GaN", "space_group": "P6_3mc", "defect": "Li on a site of Ga next to Sc on a site of Ga", "symbol": "Li_Ga–Sc_Ga", "level": "(-1/-2)", "series": ["Capture at the levels of Li_Ga–Sc_Ga in wurtzite GaN", "Capture at the (-1/-2) level of Li_Ga in wurtzite GaN, alone and with a neighbouring defect", "Capture at the (-1/-2) level of Sc_Ga in wurtzite GaN, alone and with a neighbouring defect"], "method": "Every value is calculated by DFT, and not measured, in our plane-wave PAW DFT code. Each is under its method's name: the screened hybrid HSE06; DD-r²SCAN, which is r²SCAN with a share of 1/ε∞ = 0.184 of unscreened exact exchange; the middle-range hybrid HISS; or plain r²SCAN, whose gap is too narrow. The cell has 156 sites, on r²SCAN's lattice, with one mean-value k-point and smooth cutoffs centred on 480 eV (HSE06 and HISS) and 510 eV (DD-r²SCAN and r²SCAN). Each charge's start came from a search of many sites, shapes and spins in r²SCAN and HSE06, on an earlier build. HSE06 relaxed those starts. To find two states that a downhill path joins, one charge's structure is then given the other charge and relaxed. Each method relaxed both states at those spins, and followed each along the line through the minima, with closed shells kept unpolarised. Lower electronic states were searched for at both minima's structures, and not at the other points. The points take a looser SCF tolerance than the default, which moved a test's energy by under 0.2 meV. Where the carrier leaves its orbital on the defect, the difference of the two curves is extended as a straight line. Levels have Kumagai and Oba's correction (Phys. Rev. B 89, 195205), and count from that method's own band edges. The ions beyond the cell are added, as a second vibration that a point charge displaces, to the relaxation energies, Huang–Rhys factors, light, barriers and cross-sections. Cross-sections follow Alkauskas, Yan and Van de Walle (Phys. Rev. B 90, 075202), on each method's anharmonic curves. All take HSE06's electron–phonon coupling with the bands within 26 meV of the edge, uncorrected for the cell's charge, and a point charge's Sommerfeld factor at HSE06's harmonic mean mass. That analysis is by our own code. There is no spin–orbit coupling, dispersion term, vibrational entropy or narrowing of the gap by vibrations.", "lab_check": {"result": "This kind missed most of the marks that were set before it was compared with measurements. Only its levels passed. The figures are HSE06's, mostly for Si, Ge and GaN, and no gate oxide or silicon nitride was checked.", "levels": "Passed in HSE06 and DD-r²SCAN, and missed in the other two. 55 of 57 were found, and missed by 0.13 eV on average (10% of the gap), and by up to 0.67. DD-r²SCAN's missed by 0.13, HISS's by 0.18 and r²SCAN's by 0.28. Differences within a host missed by 0.14 eV, which is 90% of their mean size, though those over 0.2 eV had the right sign in 93% of pairs. The only three in oxides (Ga₂O₃ and ZnO) were all about 0.4 eV too shallow (34 to 71% of their depth). HSE06's gaps of GaN and AlN are 8% too narrow, and the other hybrids' 5 to 16% too wide. Oxides' gaps may be further off.", "relaxation_energies": "Missed. 20 were too large by 0.17 eV on average (53% of the measured mean), as an offset and not a factor, and the other hybrids' were larger still. In GaN about 0.07 eV of that comes from how the measured ones are defined. Changes within a host were good to 28%, and those over 0.1 eV had the right sign in 96% of pairs. Ten phonon energies were 37% too low, largely as they leave out the ions beyond the cell.", "light": "Missed. All 16 energies were too low, by 0.45 eV on average (17%; DD-r²SCAN's missed by 12% and HISS's by 11%) and by up to 1.3 in ZnO, though changes over 0.2 eV within a host all had the right sign. Ten widths in GaN were within 11% on average, but their order was unreliable.", "cross_sections": "Missed badly. 30 of 44 got a value. The 16 that release under three times their relaxation energy were off by a median factor of 10, and by up to 10⁵. The other 14 were off by a median factor of about 6,000, and by up to 10¹⁰ or more, nearly all too low, as were all 7 at attractive centres.", "barriers": "Missed. The cross-sections' own had a value for only 11, which missed by 0.02 eV on average, or as much as their size. Of the 16 classical barriers on the curves, 8 were under 0.1 eV, and the rest were 0.12 to 2.3 eV. So a high barrier or a small cross-section here doesn't show that the real capture is slow."}, "known_error": "A random sample, of 69 levels of 25 defects, was repeated in HSE06 in a cell about twice as large, at one k-point. In gaps over 2 eV the levels moved by 0.3% of the gap on average, the relaxation energies by 1.5% of their mean and the barriers by 5% of theirs. In narrower gaps those were 1.3%, 7% and 27%, the last mostly in a few cases. Cross-sections typically moved under twofold, but at worst by over 10⁵ (in Ge). By the later, fuller set of those repeats, about one in nine distances between the minima, and one in seven Huang–Rhys factors, moved by 10% or more. Searching 26 crossings in all coordinates changed their barriers by about 20% of their mean, and lowered 5 by over 0.1 eV. In a small cell, VASP's HSE06 repeated 172 sums of the two relaxation energies to 0.3% of their mean in the wider gaps, and to 0.5% in the narrower. In one more it ended in another electronic state, and was 55% higher. A barrier that rests on an extended curve is rough. Searching 61 defects again, with three times the random moves, found a lower state at 7 of their 183 stable charges (4%).", "definitions": "Q is the mass-weighted distance along the straight line from the higher charge's minimum (x = 0) to the lower's (x = 1). A charge's relaxation energy is its energy at the other's structure above its own minimum. Its phonon energy is from the cell's curvature along Q about that minimum, and its Huang–Rhys factor counts the phonons in its relaxation. A barrier on the curves is the least classical energy at which the two states meet, with the carrier at its band's edge. Tunnelling or a crossing off the line can make a real activation energy far lower, and a repulsive centre's field adds to it. Marcus's is (released − λ)²/4λ, for the mean relaxation energy λ, where the two are within twofold. A capture is inverted if it releases more than the final charge's relaxation energy. Light's energies are vertical ones, between the level and that band's edge. They're given where they lie in the gap and both charges keep the carrier on the defect, and don't show that it glows. A width is at half height, for a Gaussian. It takes one vibration along the line for all those in the cell, and so is narrower than they would give wherever soft and stiff ones both take part. A cross-section is for direct capture by many phonons alone, into one final structure, and is the coefficient over √(3kT/m), with the density-of-states mass. It leaves out capture through excited or hydrogen-like states, other vibrations, Auger capture and light, so a real one can be far larger. The carrier is taken to be in its band, though many oxides trap holes by themselves. A host's atom between the sites, with an empty site beside it, has sometimes just swung aside by about 1 Å, with its bonds whole. A small v is a vacancy.", "band_gap_eV": {"HSE06": 3.21, "DD-r²SCAN": 3.69, "HISS": 4.06, "r²SCAN": 2.36}, "level_above_valence_band_eV": {"HSE06": 1.13, "DD-r²SCAN": 1.42, "HISS": 1.55, "r²SCAN": 0.69}, "distance_between_the_minima_u½Å": {"HSE06": 1.78, "DD-r²SCAN": 1.82, "HISS": 1.92, "r²SCAN": 1.29}, "longest_move_of_an_atom_Å": {"HSE06": 0.19, "DD-r²SCAN": 0.2, "HISS": 0.22, "r²SCAN": 0.13}, "part_of_each_relaxation_energy_from_ions_beyond_the_cell_eV": 0.14, "states": [{"charge": -1, "net_spin_μB": 1, "structure_in_HSE06": "One Sc lies on a 4-fold site of Ga, with 4 N at 1.99 to 2.11 Å. One Li lies on a 4-fold site of Ga, with 4 N at 1.95 to 2.36 Å. Those two atoms are 3.02 Å apart.", "relaxation_is_a_rough_one_from_an_extended_curve_in": "r²SCAN", "relaxation_energy_eV": {"HSE06": 0.56, "DD-r²SCAN": 0.63, "HISS": 0.81, "r²SCAN": 0.29}, "phonon_energy_meV": {"HSE06": 36, "DD-r²SCAN": 37, "HISS": 39, "r²SCAN": 29}, "Huang_Rhys_factor": {"HSE06": 13.0, "DD-r²SCAN": 15.0, "HISS": 19.0, "r²SCAN": 6.8}}, {"charge": -2, "net_spin_μB": 0, "structure_in_HSE06": "One Sc lies on a 4-fold site of Ga, with 4 N at 1.97 to 2.12 Å. One Li lies on a 4-fold site of Ga, with 4 N at 2.02 to 2.06 Å. Those two atoms are 3.10 Å apart.", "relaxation_energy_eV": {"HSE06": 0.77, "DD-r²SCAN": 0.81, "HISS": 0.9, "r²SCAN": 0.49}, "phonon_energy_meV": {"HSE06": 43, "DD-r²SCAN": 44, "HISS": 44, "r²SCAN": 43}, "Huang_Rhys_factor": {"HSE06": 16.0, "DD-r²SCAN": 17.0, "HISS": 19.0, "r²SCAN": 9.5}}], "electron_capture": {"reaction": "Li_Ga–Sc_Ga(-1) + e⁻ → Li_Ga–Sc_Ga(-2)", "centre": "repulsive", "energy_released_eV": {"HSE06": 2.08, "DD-r²SCAN": 2.27, "HISS": 2.51, "r²SCAN": 1.67}, "Marcus's_barrier_eV": {"HSE06": 0.76, "DD-r²SCAN": 0.84, "HISS": 0.8, "r²SCAN": 1.06}, "emitted_light_eV": {"HSE06": 1.32, "DD-r²SCAN": 1.47, "HISS": 1.61, "r²SCAN": 1.19}, "its_width_at_0_K_eV": {"HSE06": 0.47, "DD-r²SCAN": 0.47, "HISS": 0.49, "r²SCAN": 0.42}, "absorbed_light_that_frees_the_carrier_eV": {"HSE06": 2.64, "DD-r²SCAN": 2.91, "HISS": 3.31}, "doubts_on_the_cross_section": "The coupling along the line is very weak, as it is where symmetry forbids it, so other vibrations, or a band just past the edge, may carry the capture. With the coupling at Li_Ga–Sc_Ga(-1) instead, HSE06 gives under 1e-24 cm².", "direct_multiphonon_cross_section_at_300_K_cm²": {"HSE06": 1.3e-23, "DD-r²SCAN": 1.3e-24, "HISS": "under 1e-24", "r²SCAN": 4.4e-23}, "in_HSE06": {"coupling_eV_per_u½Å": 0.0029, "coupling_taken_at": "Li_Ga–Sc_Ga(-2)", "Sommerfeld_factor_at_300_K": 0.034, "coefficient_at_300_K_cm³_per_s": 3.5e-16, "cross_section_cm²": {"150 K": "under 1e-24", "450 K": 1.6e-22}, "its_activation_energy_near_300_K_eV": 0.15}}, "hole_capture": {"reaction": "Li_Ga–Sc_Ga(-2) + h⁺ → Li_Ga–Sc_Ga(-1)", "centre": "attractive", "energy_released_eV": {"HSE06": 1.13, "DD-r²SCAN": 1.42, "HISS": 1.55, "r²SCAN": 0.69}, "barrier_rests_on_an_extended_curve_in": "HSE06, DD-r²SCAN, HISS and r²SCAN", "barrier_on_the_curves_eV": {"HSE06": "0.2 to 0.3, by where the extension begins", "DD-r²SCAN": "0.3 to 0.5, by where the extension begins"}, "Marcus's_barrier_eV": {"HSE06": 0.08, "DD-r²SCAN": 0.17, "HISS": 0.14, "r²SCAN": 0.06}, "emitted_light_eV": {"HSE06": 0.57, "DD-r²SCAN": 0.78, "HISS": 0.74}, "its_width_at_0_K_eV": {"HSE06": 0.33, "DD-r²SCAN": 0.35, "HISS": 0.44}, "absorbed_light_that_frees_the_carrier_eV": {"HSE06": 1.9, "DD-r²SCAN": 2.22, "HISS": 2.45, "r²SCAN": 1.18}, "doubts_on_the_cross_section": "An attractive centre often captures much faster through its hydrogen-like states. A value over 3.2e-14 cm² passes what s-wave scattering allows at 300 K, so it only shows that the capture is very fast.", "direct_multiphonon_cross_section_at_300_K_cm²": {"HISS": 1.6e-14, "r²SCAN": 7.3e-14}, "in_HSE06": {"coupling_eV_per_u½Å": 0.079, "coupling_taken_at": "Li_Ga–Sc_Ga(-1)", "Sommerfeld_factor_at_300_K": 23.0}}, "agreement_between_methods": {"the_level_lies": {"in the gap's lower half": "HSE06, DD-r²SCAN, HISS and r²SCAN"}, "the_lower_barrier_on_the_curves_is": {"the hole's": "HISS and r²SCAN"}, "the_electron's_capture_is": {"inverted": "HSE06, DD-r²SCAN, HISS and r²SCAN"}, "the_hole's_capture_is": {"inverted": "HSE06, DD-r²SCAN, HISS and r²SCAN"}, "range_of_λ_among_the_hybrids_as_percent_of_its_mean": 26}, "atoms_in_HSE06": {"orbital_that_takes_the_carrier": "By Löwdin's projections at x = 0.5 and one k-point, which can make like atoms differ, it has 62% on N7 (mostly p), and 4% on the half of the atoms that is furthest from the defect.", "bonds_and_near_distances_that_change_most_Å_from_-1_to_-2": ["N7–Li1 2.362 → 2.022", "N3–Li1 1.983 → 2.062", "N2–Li1 1.974 → 2.050", "N1–Li1 1.949 → 2.021", "Ga1–N7 1.951 → 1.883", "Ga2–N7 1.938 → 1.876"], "columns": "atom | place at x = 0, in Å from the defect's middle | move to x = 1, in Å | moments at x = 0 and 1, in μB | Bader charges likewise", "nearest_atoms": ["Sc1 | 0.72 -0.51 1.23 | 0.00 0.00 -0.01 | 0.00 0.00 | 1.94 1.93", "Li1 | -0.72 0.51 -1.23 | -0.16 -0.09 -0.05 | 0.02 0.00 | 0.87 0.87", "N1 | -0.85 2.32 -1.93 | 0.01 0.01 0.00 | 0.01 0.00 | -1.74 -1.73", "N2 | -0.96 0.44 0.73 | 0.01 0.01 0.04 | 0.03 0.00 | -1.77 -1.77", "N3 | 0.82 -0.57 -1.88 | 0.02 0.00 0.01 | 0.02 0.00 | -1.75 -1.74", "N4 | 0.74 -2.50 0.66 | 0.00 -0.01 0.00 | 0.00 0.00 | -1.75 -1.75", "N5 | 2.45 0.46 0.66 | 0.01 0.01 0.00 | 0.00 0.00 | -1.75 -1.75", "N6 | 0.74 -0.52 3.34 | 0.00 0.00 0.00 | 0.00 0.00 | -1.74 -1.74", "N7 | -2.65 -0.63 -1.98 | 0.12 0.07 0.05 | 0.70 0.00 | -1.28 -1.73", "Ga1 | -2.43 -0.51 -3.91 | -0.01 -0.01 0.10 | 0.02 0.00 | 1.69 1.68", "Ga2 | -2.42 -2.41 -1.23 | -0.01 0.09 -0.04 | 0.02 0.00 | 1.69 1.68", "N8 | -5.63 -0.52 -1.90 | -0.02 0.00 0.00 | 0.04 0.00 | -1.68 -1.70"]}, "curves_in_HSE06": {"columns": "x | Q in u½Å | the cell's energy in eV above its own minimum, of Li_Ga–Sc_Ga(-1) | of Li_Ga–Sc_Ga(-2). Brackets mark a point that the curve leaves out, as one charge's electrons are changing their state there or before it, and a dash one that wasn't obtained.", "points": ["-2.33 | -4.13 | 2.587 | 5.649", "-1.69 | -3.01 | 1.392 | 3.894", "-1.10 | -1.96 | 0.598 | 2.497", "-0.54 | -0.96 | 0.145 | 1.411", "0.00 | 0.00 | 0.000 | 0.625", "0.25 | 0.44 | 0.030 | 0.361", "0.50 | 0.89 | 0.117 | 0.165", "0.75 | 1.33 | 0.252 | 0.043", "1.00 | 1.78 | 0.416 | 0.000", "1.46 | 2.59 | (0.599) | 0.159", "1.87 | 3.33 | – | 0.634", "2.26 | 4.01 | – | 1.446", "2.61 | 4.64 | – | 2.663"]}, "host_crystal": {"primitive_cell_Å": ["3.1839 0.0000 0.0000", "-1.5920 2.7574 0.0000", "0.0000 0.0000 5.1846"], "supercell_matrix": [[3, -1, 1], [-2, -3, 2], [1, -2, -2]], "nearest_image_Å": 12.6, "means_over_directions_in_r²SCAN": {"optical_permittivity": 5.43, "static_permittivity": 9.95, "mean_longitudinal_optical_phonon_meV": 91}, "masses_of_one_band_and_valley_in_HSE06": {"electron": {"density_of_states": 0.2, "harmonic_mean": 0.2}, "hole": {"density_of_states": 1.4, "harmonic_mean": 0.51}}}, "run_times": ["HSE06 relaxation and search for lower electronic states in our DFT code, 3 runs (156 atoms): 21 to 27 s each on one H100.", "HSE06 in our DFT code: both charges' relaxations, the points of both curves, and the searches for lower electronic states (156 atoms): 198 s on one H100.", "HSE06 relaxation of the perfect supercell, and band edges in the primitive cell, in our DFT code (156 atoms): 19 s on one H200.", "HSE06 electron–phonon couplings with the band edges in our DFT code (156 atoms): 119 s on one H100.", "DD-r²SCAN in our DFT code: both charges' relaxations, the points of both curves, and the searches for lower electronic states (156 atoms): 193 s on one H100.", "DD-r²SCAN relaxation of the perfect supercell, and band edges in the primitive cell, in our DFT code (156 atoms): 17 s on one H200.", "HISS in our DFT code: both charges' relaxations, the points of both curves, and the searches for lower electronic states (156 atoms): 250 s on one H100.", "HISS relaxation of the perfect supercell, and band edges in the primitive cell, in our DFT code (156 atoms): 28 s on one H200.", "r²SCAN in our DFT code: both charges' relaxations, the points of both curves, and the searches for lower electronic states (156 atoms): 1,058 s on 32 vCPUs (AMD EPYC 9755).", "r²SCAN relaxation of the perfect supercell, and band edges in the primitive cell, in our DFT code (156 atoms): 12 s on one H200."]}